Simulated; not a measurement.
{"formula": "K3AgNi2F9", "space_group": "C2/m", "property": "electric field gradients and quadrupole couplings", "method": {"name": "r²SCAN+U (U = 2.4 eV on Ni)", "program": "our DFT code", "known_error": "In our tests on 74 crystals, none a known magnet or with a U, 83 quadrupole couplings lay typically 10% from the measured ones, but small ones can be far off, and in four salts with nearly degenerate d orbitals Fe's Mössbauer splittings were mostly 1.6 to 3 times too large."}, "notes": ["The gradients are for atoms at rest. Vzz is the tensor's principal value of largest size. A coupling is the size of eQVzz/h, for the isotope's tabulated quadrupole moment Q (Stone, IAEA, INDC(NDS)-0833, 2021). A site's number counts its element's sites in the structure's order.", "The gradient at Ni is less sure than the known error says. In our repeats of gradients over 0.3 × 10²¹ V/m² that passed our other checks, our DFT code's and VASP's sizes differed by over a quarter at 17 of 48 sites of Ni and 12 of 44 of Ir, against 4% of all others.", "The gradients are those of the magnetic state, whose order, uneven filling of the orbitals or slight distortion can give a site a gradient or an asymmetry that the structure's symmetry forbids. Where it makes a site's atoms differ, the largest is given. An NQR line leaves out the hyperfine field of that order, which would split it.", "The remaining notes are on the crystal's structure and ground state.", "r²SCAN+U can choose the wrong magnetic order, or give one to a crystal that really has none."], "caution": "The crystal's structure or ground state is in some doubt; see the notes after the results.", "values": {"sites": {"K1": {"Vzz_1e21_V_per_m2": 0.43, "asymmetry": 0.0, "Vzz_axis": "at 75° to its shortest bond (to F)", "isotope": "39K", "quadrupole_coupling_size_MHz": 0.626, "highest_NQR_line_MHz": 0.313}, "K2": {"Vzz_1e21_V_per_m2": 0.54, "asymmetry": 0.31, "Vzz_axis": "at 80° to its shortest bond (to F)", "isotope": "39K", "quadrupole_coupling_size_MHz": 0.793, "highest_NQR_line_MHz": 0.403}, "Ag": {"Vzz_1e21_V_per_m2": -19.2, "asymmetry": 0.05}, "Ni": {"Vzz_1e21_V_per_m2": -1.62, "asymmetry": 0.02, "isotope": "61Ni", "quadrupole_coupling_size_MHz": 6.34, "highest_NQR_line_MHz": 3.17}, "F1": {"Vzz_1e21_V_per_m2": 10.7, "asymmetry": 0.01}, "F2": {"Vzz_1e21_V_per_m2": 10.9, "asymmetry": 0.01}, "F3": {"Vzz_1e21_V_per_m2": 8.41, "asymmetry": 0.02}, "F4": {"Vzz_1e21_V_per_m2": 14.0, "asymmetry": 0.02}}}, "structure": {"cell": {"a": 10.157, "b": 5.735, "c": 7.197, "beta": 92.58}, "sites": [["K", "2a", 0, 0, 0], ["K", "4i", 0.3283, 0, 0.672], ["Ag", "2c", 0, 0, 0.5], ["Ni", "4i", 0.3382, 0, 0.1554], ["F", "2b", 0, 0.5, 0], ["F", "4e", 0.25, 0.25, 0], ["F", "4i", 0.1931, 0, 0.3229], ["F", "8j", 0.0732, 0.2575, 0.6872]], "relaxed_in": "r²SCAN+U (U = 2.4 eV on Ni)", "starting_structure": "a calculated one from the Alexandria database"}, "ground_state": {"method": "r²SCAN+U", "program": "our DFT code", "energy_above_hull_meV_per_atom": 15, "magnetic_order": "antiferromagnetic"}, "notes_on_the_results": {"notes": ["The remaining notes are on the crystal's structure and ground state.", "The crystal's relaxation began in space group P-3m1 with 15 atoms in the primitive cell, and didn't keep that symmetry.", "Against the structure on which the magnetic orders were first compared, the lowest one's relaxation strains the crystal by up to 3.0% and shifts atoms by up to 0.18 Å.", "The crystal has moments on Ag, which has no U, and in our tests on such compounds the gap in r²SCAN+U was typically a third of HSE06's."]}, "run_times": {"this_property": ["Our DFT code, r²SCAN+U single point with electric field gradients (30 atoms, 288 k-points, spin-polarised): 6.7 min on 16 vCPUs (Intel Xeon)."]}}